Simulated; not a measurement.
{"material": "amorphous SiO₂/largely crystalline HfO₂ with an oxide layer of 50% B and 50% Ra", "family": "dipole layers between amorphous silica and largely crystalline hafnia", "design": {"dopant": "Ra", "codopant": "B", "share": 50}, "added_cations_1e14_per_cm2": {"B": 3.63, "Ra": 3.63}, "method": "Learned potentials made this structure. NEP89 quenched the two films, and PET-MAD relaxed them, and then, with every mass set to 25 u, melted the middle of the stack at 5000 K, held it at 3200 K for 4.5 ps, cooled it to 1400 K in 9 ps and then to 100 K, and relaxed it. r²SCAN at 500 eV (PAW, Γ point, dipole correction) then relaxed it for up to 12 steps, towards 0.12 eV/Å. Atoms tagged 0 stayed where the potentials put them, and those tagged 2 moved as one body. The undoped stacks' and crystalline oxides' values were calculated beforehand in the DFT code, with the same PAW files. A threshold shift is the vacuum step of a blank, which is the same stack with a layer of HfO₂, less this stack's.", "check_against_measurements": "This method missed its check: for six elements, differences between mean shifts were 0.32 V off, where 0.25 was allowed and predicting no change gives 0.44. That supports a large change's direction, and not its size. The other quantities are unchecked. No measured shift was compared for B. No measured shift was compared for Ra.", "limits": "There is no silicon channel, gate metal or fixed charge, and the layer was put at the interface by hand. The potentials have no explicit long-range electrostatics. PET-MAD's energies favour large dipoles more than r²SCAN's do, so it probably exaggerates differences between layers. The slab's free faces can set its gap. The melt's height is fixed by an assumed volume for each oxide, which the added thickness mostly repeats.", "note": "This is one small glass. Its step scatters from glass to glass by 0.6 to 1.2 V, depending on the layer, so only the mean of many is a prediction. A state's shares are as the DFT code divides it among the atoms, and another division would give other shares.", "zero_of_the_shifts": "The blank only adds HfO₂ to HfO₂, which should shift nothing, yet its vacuum step lies 0.26 ± 0.05 V from that of the stack with no layer, for an unknown cause. So the zero of these shifts is unsure by about that much, and those from the blank were mostly more negative than the measured ones.", "threshold_shift_of_all_cells_V": {"mean": -0.933, "standard_error": 0.08, "cells": 128, "mean_from_the_stack_with_no_layer": -0.669}, "r2SCAN": {"vacuum_step_hafnia_less_silica_eV": -1.627, "slab_gap_eV": 3.796, "highest_filled_state_shares": {"Si": 0.03, "O": 0.93, "Hf": 0.01, "Ra": 0.02, "B": 0.0}, "lowest_empty_state_shares": {"Si": 0.0, "O": 0.4, "Hf": 0.6, "Ra": 0.0, "B": 0.0}, "threshold_shift_V": -0.395, "largest_force_left_eV_per_angstrom": 0.463, "dopants": {"B": {"effective_coordination_number": 2.97, "oxygen_bond_angstrom": 1.373, "share_of_its_oxygens_on_Si": 0.5, "share_of_its_oxygens_on_Hf": 0.5}, "Ra": {"effective_coordination_number": 5.86, "oxygen_bond_angstrom": 2.805, "share_of_its_oxygens_on_Si": 0.26, "share_of_its_oxygens_on_Hf": 0.74}}, "Si_O_Si_bridges": 45, "oxygens_on_one_Si": 7, "O_O_bonds": 0}, "structure_from_the_learned_potentials": {"cell_angstrom": [10.5, 10.5, 30.0], "elements": "Si O Si O Si O Si Si O O O Si O Si O O O Si O O O O Si O Si O O O O Si O O O O O O Si Si Si Si Si O O O O O Si O O O O O O O O O Si O O O Si Si O O O Si O Si O O Si Si O O Hf Hf O O Hf O Hf O O O O Hf Hf O Hf O Hf O O Hf O O O O O Hf O Hf O O O O Hf O O O O Hf O O Hf O O Hf Hf O O Hf O Hf Hf O Hf O O O Hf O O O Hf O O O O O O Hf Hf O O O O O O Ra O Ra O Ra O Ra O B B B O B", "tags": "010100001111110111111101100110010010111010000111100000100001010011010010121221122121122112221112211121211111221211112211122212121221221222121222111111111111111111", "positions_angstrom": [[3.743, 9.258, 7.565], [4.816, 3.813, 11.022], [0.996, 9.025, 6.724], [4.136, 1.286, 11.035], [5.669, 6.847, 7.731], [3.729, 0.395, 7.779], [1.188, 6.043, 6.404], [9.689, 3.949, 6.173], [8.092, 9.587, 13.184], [2.163, 8.219, 12.803], [0.614, 2.965, 12.067], [8.72, 1.336, 9.616], [1.118, 7.509, 10.508], [1.483, 3.899, 11.05], [6.398, 7.084, 9.156], [8.645, 6.719, 13.809], [4.2, 9.825, 12.546], [9.735, 5.517, 13.566], [0.357, 4.676, 10.203], [8.749, 0.169, 10.75], [6.662, 7.579, 12.723], [4.79, 1.774, 13.564], [3.985, 4.706, 6.526], [8.895, 1.615, 12.915], [4.943, 0.76, 12.322], [5.349, 4.508, 5.6], [6.988, 3.467, 7.434], [8.907, 2.703, 10.536], [1.88, 0.367, 13.255], [10.188, 5.199, 8.839], [9.614, 4.097, 7.8], [10.068, 8.39, 12.639], [8.946, 6.193, 9.123], [3.477, 3.138, 6.764], [2.559, 4.858, 11.837], [4.702, 2.614, 8.846], [4.154, 4.764, 12.108], [8.348, 8.046, 12.62], [3.994, 2.662, 10.246], [4.295, 1.884, 7.461], [9.484, 2.886, 12.061], [2.595, 9.152, 6.416], [4.532, 5.652, 7.776], [8.241, 4.316, 5.468], [0.747, 9.041, 8.334], [2.416, 3.001, 10.083], [0.824, 7.541, 12.119], [8.373, 7.869, 10.963], [0.506, 6.046, 12.73], [8.18, 1.117, 6.429], [0.695, 7.567, 6.057], [9.844, 1.242, 8.439], [0.072, 10.287, 6.236], [0.232, 5.026, 5.587], [1.972, 9.893, 10.776], [2.716, 5.594, 6.001], [6.854, 4.629, 6.282], [5.634, 1.477, 6.649], [7.288, 1.22, 8.84], [6.506, 0.712, 11.982], [9.772, 1.103, 6.787], [8.061, 0.371, 12.219], [5.046, 8.304, 7.229], [3.22, 8.6, 8.958], [6.991, 5.759, 11.19], [7.712, 6.711, 10.048], [6.85, 6.189, 6.792], [1.733, 8.761, 9.624], [0.929, 5.877, 8.015], [10.278, 2.436, 5.989], [2.546, 9.801, 12.319], [7.044, 1.832, 7.344], [7.358, 3.092, 18.226], [3.035, 3.068, 22.52], [9.894, 8.453, 18.089], [1.786, 6.56, 24.106], [5.89, 4.815, 24.53], [9.794, 0.896, 20.881], [2.62, 7.961, 18.262], [0.64, 4.811, 24.532], [1.787, 3.063, 24.106], [8.709, 10.03, 18.516], [8.285, 3.062, 22.52], [4.243, 1.55, 20.601], [1.055, 9.646, 18.619], [9.698, 8.311, 23.002], [7.037, 3.063, 24.107], [4.486, 7.131, 17.694], [2.746, 3.13, 20.521], [0.642, 8.311, 24.526], [4.449, 8.315, 23.002], [5.564, 10.064, 22.716], [4.979, 1.348, 18.044], [3.157, 0.771, 18.626], [3.766, 9.462, 18.933], [0.642, 1.313, 24.529], [8.284, 6.566, 22.52], [6.978, 8.589, 20.316], [9.57, 8.185, 16.194], [5.68, 2.525, 19.452], [3.083, 4.816, 24.478], [8.047, 6.847, 20.306], [0.312, 6.559, 22.716], [1.768, 1.329, 20.075], [0.7, 6.977, 18.646], [7.463, 4.868, 16.612], [4.782, 5.683, 19.051], [9.608, 5.525, 20.631], [0.315, 3.063, 22.716], [3.033, 10.062, 22.518], [4.515, 4.183, 20.536], [9.699, 4.811, 23.003], [2.964, 3.235, 18.5], [2.959, 6.307, 19.582], [0.933, 10.021, 20.614], [5.428, 4.239, 17.809], [8.334, 1.316, 24.478], [1.786, 10.061, 24.103], [1.115, 6.445, 20.563], [1.963, 4.904, 15.603], [0.457, 3.439, 16.545], [9.7, 1.314, 23.002], [5.891, 1.313, 24.532], [7.035, 6.564, 24.105], [8.094, 10.246, 20.427], [3.084, 8.313, 24.477], [2.568, 3.107, 16.6], [3.083, 1.315, 24.471], [9.689, 8.505, 20.744], [8.331, 4.814, 24.475], [4.449, 4.814, 23.003], [1.394, 4.479, 20.75], [8.334, 8.314, 24.478], [8.283, 10.065, 22.521], [8.169, 6.675, 16.071], [5.563, 3.064, 22.718], [3.034, 6.564, 22.52], [5.892, 8.316, 24.529], [8.399, 7.047, 18.251], [0.31, 10.062, 22.716], [2.249, 1.167, 16.881], [4.451, 1.313, 23.0], [7.037, 10.063, 24.107], [5.563, 6.565, 22.715], [4.174, 2.928, 15.512], [6.501, 5.785, 19.952], [9.039, 4.252, 12.841], [10.081, 5.206, 15.142], [7.001, 1.343, 20.252], [6.13, 9.382, 17.636], [2.332, 8.318, 16.38], [0.615, 10.222, 15.189], [1.836, 8.316, 20.881], [4.008, 6.909, 14.954], [6.585, 7.599, 15.788], [9.752, 3.184, 19.156], [4.84, 6.223, 12.174], [6.198, 6.523, 12.037], [4.463, 2.923, 14.207], [0.66, 4.552, 15.77], [4.417, 4.167, 13.591], [6.795, 4.088, 17.482]]}, "structure_after_r2SCAN": {"cell_angstrom": [10.5, 10.5, 30.0], "elements": "Si O Si O Si O Si Si O O O Si O Si O O O Si O O O O Si O Si O O O O Si O O O O O O Si Si Si Si Si O O O O O Si O O O O O O O O O Si O O O Si Si O O O Si O Si O O Si Si O O Hf Hf O O Hf O Hf O O O O Hf Hf O Hf O Hf O O Hf O O O O O Hf O Hf O O O O Hf O O O O Hf O O Hf O O Hf Hf O O Hf O Hf Hf O Hf O O O Hf O O O Hf O O O O O O Hf Hf O O O O O O Ra O Ra O Ra O Ra O B B B O B", "tags": "010100001111110111111101100110010010111010000111100000100001010011010010121221122121122112221112211121211111221211112211122212121221221222121222111111111111111111", "positions_angstrom": [[3.743, 9.258, 7.565], [4.796, 3.761, 11.079], [0.996, 9.025, 6.724], [4.088, 1.248, 10.994], [5.669, 6.847, 7.731], [3.729, 0.395, 7.779], [1.188, 6.043, 6.404], [9.689, 3.949, 6.173], [8.054, 9.607, 13.174], [2.086, 8.189, 12.792], [0.561, 2.949, 12.051], [8.719, 1.334, 9.61], [1.074, 7.499, 10.501], [1.462, 3.885, 11.064], [6.398, 7.084, 9.156], [8.486, 6.724, 13.732], [4.144, 9.767, 12.486], [9.594, 5.533, 13.561], [0.355, 4.674, 10.201], [8.781, 0.162, 10.731], [6.573, 7.663, 12.611], [4.89, 1.69, 13.493], [3.985, 4.706, 6.526], [8.812, 1.624, 12.876], [4.924, 0.672, 12.245], [5.349, 4.508, 5.6], [6.988, 3.467, 7.434], [8.877, 2.711, 10.503], [1.862, 0.323, 13.317], [10.188, 5.199, 8.839], [9.614, 4.097, 7.8], [10.004, 8.4, 12.641], [8.946, 6.193, 9.123], [3.477, 3.138, 6.764], [2.536, 4.826, 11.872], [4.702, 2.614, 8.846], [4.127, 4.664, 12.207], [8.27, 8.059, 12.589], [3.978, 2.648, 10.248], [4.295, 1.884, 7.461], [9.426, 2.894, 12.036], [2.595, 9.152, 6.416], [4.532, 5.652, 7.776], [8.241, 4.316, 5.468], [0.747, 9.041, 8.334], [2.402, 3.003, 10.082], [0.744, 7.535, 12.111], [8.37, 7.872, 10.936], [0.404, 6.053, 12.754], [8.18, 1.117, 6.429], [0.695, 7.567, 6.057], [9.844, 1.242, 8.439], [0.072, 10.287, 6.236], [0.232, 5.026, 5.587], [1.92, 9.88, 10.791], [2.716, 5.594, 6.001], [6.854, 4.629, 6.282], [5.634, 1.477, 6.649], [7.288, 1.22, 8.84], [6.473, 0.608, 11.832], [9.772, 1.103, 6.787], [8.023, 0.358, 12.166], [5.046, 8.304, 7.229], [3.22, 8.6, 8.958], [6.958, 5.766, 11.19], [7.702, 6.705, 10.05], [6.85, 6.189, 6.792], [1.721, 8.752, 9.635], [0.929, 5.877, 8.015], [10.278, 2.436, 5.989], [2.486, 9.772, 12.344], [7.044, 1.832, 7.344], [6.555, 3.334, 18.428], [2.157, 3.068, 22.421], [9.049, 8.561, 18.025], [0.908, 6.559, 24.008], [5.011, 4.814, 24.432], [8.969, 0.877, 20.776], [1.783, 7.935, 18.16], [-0.239, 4.81, 24.434], [0.908, 3.062, 24.008], [7.788, 10.109, 18.403], [7.406, 3.061, 22.422], [3.428, 1.587, 20.607], [0.221, 9.679, 18.55], [8.82, 8.31, 22.904], [6.158, 3.062, 24.008], [3.633, 7.075, 17.64], [1.909, 3.223, 20.444], [-0.236, 8.31, 24.428], [3.57, 8.314, 22.903], [4.685, 10.063, 22.618], [4.356, 1.385, 18.157], [2.573, 0.728, 18.774], [2.986, 9.384, 18.91], [-0.237, 1.312, 24.431], [7.405, 6.565, 22.421], [6.103, 8.584, 20.228], [8.863, 8.272, 16.135], [4.993, 2.577, 19.587], [2.204, 4.815, 24.38], [7.095, 6.808, 20.141], [-0.566, 6.558, 22.618], [0.992, 1.396, 19.988], [-0.184, 7.032, 18.518], [6.98, 4.784, 16.565], [3.784, 5.491, 18.829], [8.7, 5.562, 20.48], [-0.564, 3.062, 22.617], [2.154, 10.061, 22.42], [3.669, 4.309, 20.676], [8.821, 4.81, 22.905], [2.543, 3.565, 18.527], [2.008, 6.238, 19.428], [0.118, 10.058, 20.538], [4.712, 4.334, 17.409], [7.455, 1.315, 24.379], [0.907, 10.06, 24.005], [0.181, 6.436, 20.414], [1.684, 4.778, 15.579], [0.136, 3.391, 16.566], [8.821, 1.312, 22.904], [5.012, 1.312, 24.433], [6.156, 6.563, 24.007], [7.252, 10.211, 20.334], [2.205, 8.312, 24.378], [2.274, 3.044, 16.621], [2.205, 1.314, 24.373], [8.798, 8.549, 20.626], [7.452, 4.813, 24.376], [3.57, 4.813, 22.904], [0.458, 4.448, 20.646], [7.456, 8.313, 24.38], [7.405, 10.064, 22.422], [7.608, 6.638, 16.006], [4.684, 3.062, 22.619], [2.155, 6.562, 22.421], [5.013, 8.315, 24.43], [7.538, 7.144, 18.122], [-0.568, 10.061, 22.618], [1.71, 1.207, 17.048], [3.573, 1.312, 22.902], [6.159, 10.062, 24.009], [4.684, 6.564, 22.616], [3.628, 2.451, 15.317], [5.528, 5.807, 19.691], [8.964, 4.259, 12.785], [9.831, 5.169, 15.136], [6.2, 1.362, 20.39], [5.341, 9.242, 17.451], [1.581, 8.274, 16.286], [0.171, 10.216, 15.067], [0.914, 8.295, 20.793], [3.427, 6.812, 14.905], [6.005, 7.446, 15.615], [9.064, 3.064, 18.987], [4.856, 6.095, 12.333], [6.154, 6.524, 12.044], [4.237, 2.682, 14.159], [0.362, 4.468, 15.767], [4.248, 3.993, 13.674], [6.105, 4.171, 17.415]]}, "run_times": ["melt and quench of 2 cells with the learned potential PET-MAD, 64 runs (162 atoms): 3,363 to 5,382 s each on 4 vCPUs (AMD EPYC).", "r²SCAN relaxation, 128 runs (162 atoms): 277 to 1,927 s each on 16 vCPUs (AMD EPYC, Intel Xeon).", "HSE06 single point, 4 runs (162 atoms): 402 to 919 s each on 16 vCPUs (AMD EPYC, Intel Xeon)."]}